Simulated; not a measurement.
{"formula": "La2SeS2", "space_group": "P-3m1", "property": "large polarons", "method": {"name": "r²SCAN+rVV10, by Fröhlich's model and Feynman's solution of it, from the band masses, the Born charges and the vibrations at Γ, with the response to a field in r²SCAN", "program": "dft", "known_error": "In our tests on six simple semiconductors and halides, the electrons' coupling lay within 20% of the value that follows from measurements in five (listed by Devreese, arXiv:cond-mat/0004497) and was half of it in CuCl (whose measured phonon we took from memory), and holes, edges of d or f bands and compounds of Pb, Bi or Po weren't tested."}, "notes": ["Spin–orbit coupling is left out. Where an edge is made of the levels of Se, other than s levels, it can change that carrier's mass severalfold, and the other values change with the mass.", "Masses are in electron masses, at the polar phonons' energy from each band edge, and α is the Fröhlich coupling. The model leaves out short-range forces, which can trap a carrier whatever its α.", "The remaining notes are on the crystal's structure and ground state.", "The gap in r²SCAN+rVV10 is typically 20 to 30% too narrow, by our tests."], "caution": "The crystal's structure or ground state is in some doubt; see the notes after the results.", "values": {"electron_frohlich_coupling": 1.7, "electron_polaron_binding_meV": 53, "electron_polaron_mass_m_e": 0.96, "hole_frohlich_coupling": 1.49, "hole_polaron_binding_meV": 47, "hole_polaron_mass_m_e": 0.71, "mean_longitudinal_polar_phonon_meV": 31}, "structure": {"cell": {"a": 4.666, "c": 7.375}, "sites": [["La", "2d", "1/3", "2/3", 0.2494], ["Se", "1a", 0, 0, 0], ["S", "2d", "1/3", "2/3", 0.6429]], "relaxed_in": "r²SCAN+rVV10", "starting_structure": "a calculated one, made by putting other elements into a structure from the Materials Project or the Crystallography Open Database and relaxing it with the learned potential PET-OMat"}, "ground_state": {"method": "r²SCAN+rVV10", "program": "dft", "energy_above_hull_meV_per_atom": 34, "magnetic_order": "none"}, "notes_on_the_results": {"notes": ["ε∞ is 6.39 and ε₀ is 16.1, and 1/ε∞ − 1/ε₀, as a mean over directions, is 0.0945. The longitudinal polar modes that screen most lie between 17 and 39 meV.", "Electrons, at K: the conductivity mass is 0.69, and α uses ⟨√m⟩² = 0.70. Summed over the polar modes, α is 1.70, and with a mean phonon of 31 meV the length √(ħ/2mω) is 13.3 Å. The polaron is bound by 53.0 meV, and its mass is 0.96. Another valley at M, 0.10 eV further from the gap, is left out.", "Holes, at Γ: the conductivity mass is 0.54, and α uses ⟨√m⟩² = 0.54. Summed over the polar modes, α is 1.49, and with a mean phonon of 31 meV the length √(ħ/2mω) is 15.1 Å. The polaron is bound by 46.6 meV, and its mass is 0.71.", "The remaining notes are on the crystal's structure and ground state.", "The crystal lies 34 meV per atom above another structure of this formula, one from our own calculations in space group Pnma."]}, "run_times": {"this_property": ["r²SCAN+rVV10 finite-difference Γ-point phonons with their ground state (5 atoms, 144 k-points): 18 s on 16 vCPUs (Intel Xeon).", "r²SCAN DFPT permittivity and Born charges with their ground state (5 atoms, 144 k-points, further k-points of its own for the field's response): 17 s on 4 vCPUs (AMD EPYC).", "r²SCAN+rVV10 single point with band energies, 6 runs (5 atoms, 75 k-points): from 6 s (bands at 17 k-points) to 9 s (bands at 56 k-points) on 4 vCPUs, summing to 43 s.", "Together these used 8.8 vCPU-minutes."]}}